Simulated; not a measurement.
{"formula": "Sc6AgTe2", "space_group": "P-62m", "property": "electric field gradients and quadrupole couplings", "method": {"name": "r²SCAN", "program": "dft", "known_error": "In our tests on 74 crystals, none a known magnet or with a U, 83 quadrupole couplings lay typically 10% from the measured ones, but small ones can be far off, and in four salts with nearly degenerate d orbitals Fe's Mössbauer splittings were mostly 1.6 to 3 times too large."}, "notes": ["The gradients are for atoms at rest. Vzz is the tensor's principal value of largest size. A coupling is the size of eQVzz/h, for the isotope's tabulated quadrupole moment Q (Stone, IAEA, INDC(NDS)-0833, 2021). A site's number counts its element's sites in the structure's order.", "Spin–orbit coupling is left out, which can move the gradients at and beside Te. In our tests it moved some heavy elements' by next to nothing, and Bi's in Bi₂Se₃ by over half.", "The gradients are those of the magnetic state, whose order, uneven filling of the orbitals or slight distortion can give a site a gradient or an asymmetry that the structure's symmetry forbids. Where it makes a site's atoms differ, the largest is given. An NQR line leaves out the hyperfine field of that order, which would split it."], "caution": "Some of these results are doubtful; see the notes after them.", "structure": {"cell": {"a": 7.854, "c": 3.817}, "sites": [["Sc", "3f", 0.3972, 0, 0], ["Sc", "3g", 0.7454, 0, 0.5], ["Ag", "1a", 0, 0, 0], ["Te", "2d", "1/3", "2/3", 0.5]], "relaxed_in": "r²SCAN", "starting_structure": "a calculated one from the Open Quantum Materials Database"}, "values": {"sites": {"Sc1": {"Vzz_1e21_V_per_m2": -2.98, "asymmetry": 0.38, "Vzz_axis": "at right angles to c (towards a neighbouring Ag)", "isotope": "45Sc", "quadrupole_coupling_size_MHz": 15.8, "highest_NQR_line_MHz": 3.35}, "Sc2": {"Vzz_1e21_V_per_m2": -1.7, "asymmetry": 0.44, "Vzz_axis": "along c", "isotope": "45Sc", "quadrupole_coupling_size_MHz": 9.02, "highest_NQR_line_MHz": 1.89}, "Ag": {"Vzz_1e21_V_per_m2": 11.6, "asymmetry": 0.0}, "Te": {"Vzz_1e21_V_per_m2": -7.91, "asymmetry": 0.0}}}, "ground_state": {"method": "r²SCAN", "program": "dft", "energy_above_hull_meV_per_atom": 20, "magnetic_order": "ferromagnetic", "kind_of_order_is_decided_in_this_method": false}, "notes_on_the_results": {"notes": ["At Ag and Te, a coarser mesh of k-points may change the gradient by up to a quarter, or by 0.04 × 10²¹ V/m² where it is small.", "The remaining notes are on the crystal's structure and ground state.", "Another structure of this formula, a measured one (COD 4331402) in space group Pnma, lies 14 meV per atom below the crystal.", "The magnetic order is undecided, since the lowest states are too close to rank with confidence. DFT often gives a metal weak moments that the real one lacks, so this one's may not be real."]}, "run_times": {"this_property": ["r²SCAN single point with electric field gradients, 2 runs (9 atoms, spin-polarised): 90 s (2,541 k-points) and 93 s (1,088 k-points) on 16 vCPUs (AMD EPYC)."]}}